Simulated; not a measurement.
{"formula": "C7H10N6O8", "space_group": "C2/c", "property": "refractive index and optical absorption", "method": {"name": "r²SCAN+rVV10 by independent particles, moved to HSE06's gap, without excitons, local fields, phonons or spin–orbit coupling", "program": "dft", "known_error": "In our tests on three crystals of molecules or rare-gas atoms the refractive index was 6 to 9% too high, partly because their relaxed cells are denser than the measured ones."}, "notes": ["Local fields, which are strong in a molecule or a molecular ion, would lower the index most along its bonds, and can halve the birefringence, though they hardly changed a carbonate's.", "The onsets rest on HSE06's gap, which is too narrow in such crystals, and leave out excitons, which lower a real edge and so take back much of that error, or reverse it. In our two tests, that gap lay 0.3 and 0.4 eV above the measured edge of absorption.", "Coordinates of k are in the reciprocal axes of the conventional cell.", "The remaining notes are on the crystal's structure and ground state.", "In a crystal of molecules, the gap in r²SCAN+rVV10 was typically 35 to 45% narrower than by G₀W₀ in our tests."], "values": {"refractive_index_at_long_wavelengths": 1.68, "electronic_permittivity": 2.82, "refractive_index_at_589_nm": 1.7, "refractive_index_at_589_nm_by_polarisation": {"at 15° from c": 1.49, "along b": 1.78, "at 32° from a": 1.82}, "birefringence_at_long_wavelengths": 0.317, "birefringence_at_589_nm": 0.337, "abbe_number": 40, "onset_of_direct_absorption_at_1_per_μm_eV": 5.24, "onset_above_band_gap_eV": 0.27, "onset_of_direct_absorption_at_10_per_μm_eV": 6.06, "direct_absorption_at_589_nm_per_μm": 0, "efficiency_of_an_ideal_solar_cell_0.5_μm_thick_by_direct_absorption_percent": 0.0}, "structure": {"cell": {"a": 20.55, "b": 8.388, "c": 6.565, "beta": 107.25}, "sites": [["C", "4e", 0, 0.1609, 0.25], ["C", "8f", 0.0531, 0.4084, 0.3686], ["C", "8f", 0.1607, 0.0948, 0.0641], ["C", "8f", 0.2249, 0.1873, 0.1889], ["H", "8f", 0.0413, 0.0573, 0.8463], ["H", "8f", 0.0978, 0.1807, 0.4466], ["H", "8f", 0.1075, 0.3948, 0.9848], ["H", "8f", 0.1475, 0.425, 0.5853], ["H", "8f", 0.256, 0.3735, 0.354], ["O", "8f", 0.1061, 0.1701, 0.9987], ["O", "8f", 0.1694, 0.0515, 0.5361], ["O", "8f", 0.2117, 0.3151, 0.2829], ["O", "8f", 0.2185, 0.3582, 0.8075], ["N", "4e", 0, 0.0055, 0.25], ["N", "4e", 0, 0.4901, 0.25], ["N", "8f", 0.0535, 0.2441, 0.3732], ["N", "8f", 0.1071, 0.4834, 0.4857]], "relaxed_in": "r²SCAN+rVV10", "starting_structure": "a measured one from the Crystallography Open Database"}, "ground_state": {"method": "r²SCAN+rVV10", "program": "dft", "energy_above_hull_meV_per_atom": 73, "magnetic_order": "none"}, "notes_on_the_results": {"notes": ["Every transition is moved up by 1.32 eV, which makes the least direct gap 4.99 eV, as in HSE06. The band gap in HSE06 is 4.97 eV, and without phonons nothing is absorbed between the two.", "The transition across r²SCAN+rVV10's least direct gap, at the zone-boundary point k = (1, 0, 0), is forbidden or nearly so: its Kane energy 2|p|²/m is under 0.01 eV. The first transition at that point whose mean Kane energy is 1 eV or more lies 1.24 eV higher.", "Some polarisation reaches 1 per μm at 5.20 eV, and each has done so by 5.36 eV. But they don't all reach it at once until 5.83 eV.", "Up to 12 eV, the mean ε₂, smoothed by 0.1 eV, has peaks of 3.2 at 6.3 eV, 4.3 at 7.1 eV and 2.4 at 10.1 eV.", "The remaining notes are on the crystal's structure and ground state.", "Its volume ends 5% smaller than in the measured structure from which it began. The calculation leaves out thermal and zero-point expansion."]}, "run_times": {"this_property": ["HSE06 single point with band energies (62 atoms, 9 k-points, bands at 5 k-points): 33 s on 16 vCPUs (Intel Xeon).", "r²SCAN+rVV10 single point with independent-particle optics (62 atoms, 36 k-points, 18-point k-mesh for the optics, 255 bands, k·p interpolation between the k-points): 65 s on 16 vCPUs (Intel Xeon).", "r²SCAN+rVV10 single point with independent-particle optics (62 atoms, 36 k-points, 1 k-point for the optics, 90 empty bands): 37 s on 16 vCPUs (Intel Xeon).", "Together these used 36 vCPU-minutes."]}}